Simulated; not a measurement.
{"step": "TiCl* + H* → Ti* + HCl*", "face": "C54-TiSi₂(131)", "about": "Part of a network of reactions for the thermal atomic layer deposition of TiSi2 on itself. The slab was cut from the crystal at rev-vdW-DF2's lattice (a = 4.805, b = 8.267, c = 8.541 Å), and is 7.5 Å thick, with its lowest 50% of atoms held and Si and Ti outermost. In rev-vdW-DF2 its surface energy is 10% above that of the lowest face that was tried, (111), at chemical potentials midway between those of the film's equilibria with its two neighbouring solids. In rev-vdW-DF2's tests of this slab with Cl, CO and an adatom, a finer k-mesh than the energies' moved an energy of adsorption by up to 0.01 eV (0.8%), a wider cell (where the site was the same) by 0.008 eV (0.5%), and more held layers by 0.01 eV (0.7%), where the percentages are of those energies' mean size. By rev-vdW-DF2's static energies this ending would take up more Si even at the film's Si-poor limit, so a lone fragment here binds to a face that would probably be partly covered. The film is taken to be this form of the crystal, though it may grow in another, or be amorphous.", "method": "Plane-wave PAW DFT in our DFT code. rev-vdW-DF2 made the structures and vibrations, from starts that learned potentials proposed, and r²SCAN+rVV10, optB88-vdW and RPBE are single points on those structures. optB88-vdW is close kin to rev-vdW-DF2, so their agreement shows little, and RPBE has no dispersion, so it binds large fragments too weakly. A star marks what is adsorbed. Each fragment is alone in its cell on a clean face, where a film that grows is crowded and rough. Energies are electronic, with no zero-point energy unless they say so. The slab is Ti24Si48, with its lowest 36 atoms held, in a cell of 1.11 nm² by 25 Å, with a dipole correction. Its k-mesh is 2×2 shifted for structures and 3×3 shifted for energies, which are extrapolated from a Gaussian smearing of 0.2 eV. Each energy had a search for lower electronic states. rev-vdW-DF2's also tested for a magnet, and the other methods have spin only where it found one. Wavenumbers are with the slab held still, so by the reduced mass the stretch of a bond to one of its atoms is too low, by up to about half where that atom is much the lighter. Reactants and products are each at their lowest found, and apart, from runs that aren't among those timed here. Atoms count as bonded within 1.22 times the sum of their covalent radii plus 0.1 Å, and hollows of different stacking aren't told apart.", "search": "The learned potential PET-MAD began 36 scans and 80 guesses with the bonds half made, and refined the lowest. DFT tried 1 of the lowest paths, and a lower one may exist. Moves between sites and conformers are taken to be faster than the step. One calculator jumped between all these structures, which is the likely cause of any warning on its trajectory's energy.", "known_errors": ["Against 15 barriers of small molecules on Ru, Rh, Ir and NiAl, derived from measurements (three are those of functionals that match molecular beams, one of them RPBE), the mean absolute error was 0.41 eV (46% of the mean size) in rev-vdW-DF2, 0.50 (55%) in r²SCAN+rVV10, 0.35 (39%) in optB88-vdW and 0.16 (18%) in RPBE. On average rev-vdW-DF2 put the 7 from the gas 0.56 eV (77%) too low, the 5 splittings on the surface 0.29 eV (31%) too low and the 3 recombinations 0.28 eV (22%) too high. In rev-vdW-DF2, 29 differences between them of over 0.2 eV (0.87 on average) were 58% off, and 86% had the right sign. So rev-vdW-DF2 missed our pass mark (0.2 eV and 25%, with differences under 50% off and 85% right in sign). RPBE met it. Trends between faces are barely tested. No measured case had a halogen, a precursor or a large ligand, or was on Mo or a silicide.", "In all 26 whole reactions that were checked against tabulated enthalpies (of metal halides, carbonyls and RuO₄), all four methods put the way from the gaseous precursor to the film too far uphill, by a mean 1.6 to 1.9 eV a molecule (47% to 57% of the mean size). Their spread doesn't show this error, and how it's shared among the steps is unknown.", "A random 162 steps were searched again on PET-MAD alone, about three times as hard and from another seed. In rev-vdW-DF2 its top was over 0.1 eV lower (about 14% of a typical barrier) in 24, and that much higher in 11. Only 10 of the lower ones were converged saddles that lead to the products, and those were at most 0.5 eV lower.", "As a test of the program alone, VASP made r²SCAN+rVV10 single points on the same structures for 1099 steps of smaller fragments without spin. Its barriers differed from our DFT code's by a mean 0.004 eV (0.6% of their mean size), and by at most 0.03."], "outcome": "On the lowest proposed path DFT found no saddle, and its products relaxed straight back to the reactants. The path may rise further, so the barrier is a lower bound for it. The top is no stationary point: DFT relaxed it with its reacting coordinates held where PET-MAD's path was highest, and with springs on any other bond within the adsorbate that was about to part.", "top_above_the_reactants_eV": {"rev-vdW-DF2": 2.11, "r²SCAN+rVV10": 2.14, "optB88-vdW": 2.14, "RPBE": 2.01, "range": "0.13 eV, 6% of their mean size (0.03 eV without RPBE)"}, "rates": {"about": "By transition-state theory, at kT/h over the highest in free energy of the top and the two sides, with no tunnelling, diffusion or count of equivalent paths. Where two fragments meet, a constant is per site, and is to be multiplied by both coverages. The adsorbate's atoms vibrate harmonically on a rigid slab, with imaginary modes and those under 50 cm⁻¹ raised to that, which understates the entropy of what is loosely bound.", "°C": [200, 300, 400], "forward": {"rev-vdW-DF2_zero_point_change_to_the_top_eV": -0.05, "rev-vdW-DF2_prefactor_over_the_top_at_300_°C_per_s": "2.1e+13", "log10_rate_constant_per_s": {"rev-vdW-DF2": [-8.7, -4.8, -2.0], "r²SCAN+rVV10": [-9.1, -5.1, -2.3], "optB88-vdW": [-9.1, -5.1, -2.3], "RPBE": [-7.7, -4.0, -1.3], "range": [1.4, 1.1, 1.0], "range_without_RPBE": [0.4, 0.3, 0.3]}}}, "in_rev-vdW-DF2": {"apart": {"TiCl*": "Ti to 4 Si and 2 Ti; Cl to 1 Ti", "H*": "H to 2 Ti", "Ti*": "Ti to 4 Si and 1 Ti"}, "along_the_path": {"before": {"eV_against_the_top_on_the_structures_mesh": -1.71, "parting_Ti1–Cl2_Å": 2.44, "forming_Cl2–H3_Å": 2.82, "bonded": "Ti to 4 Si and 1 Ti; Cl to 1 Ti; H to 1 Si and 1 Ti"}, "top": {"eV_against_the_top_on_the_structures_mesh": 0.0, "parting_Ti1–Cl2_Å": 4.32, "forming_Cl2–H3_Å": 1.37, "bonded": "Ti to 4 Si and 2 Ti; Cl to 1 Ti"}}, "at_the_top": {"bonds_to_the_slab_Å": {"Ti1–Si(s)": [2.39, 2.39, 2.48, 3.07], "Ti1–Ti(s)": [2.77, 3.37], "Cl2–Ti(s)": [2.57]}, "own_bonds_Å": {"Cl2–H3": 1.37}, "bader_charge_e": 0.7, "bader_charges_e": {"Ti1": 0.93, "Cl2": -0.43, "H3": 0.21}, "work_function_eV": {"clean": 4.38, "with_it": 4.03}, "d_band_centre_of_the_bonded_atoms_when_clean_eV": 1.16, "largest_move_of_a_slab_atom_Å": 0.37, "wavenumbers_cm-1": "117i 74i 117 163 181 227 251 285 1739", "structure_Å": "Ti1 0.00 0.00 1.08; Cl2 0.45 -4.04 2.54; H3 -0.52 -3.42 1.81; Ti(s) 0.40 0.71 -2.19; Ti(s) -2.16 -0.06 -0.65; Si(s) 0.37 -1.41 -0.81; Si(s) -1.65 -2.45 0.24; Si(s) 2.19 0.64 0.09; Si(s) -0.82 2.00 0.05; Ti(s) 0.94 -3.70 0.05"}}, "notes": ["HCl* has no energy, as it relaxed to Cl* + H*."], "doubts": ["Some of these results are doubtful; see the notes after them."], "notes_on_the_results": {"doubts": ["No minimum was found for HCl on this face, so the barrier leaves out the products. With HCl as a gas they lie 2.88 eV above the reactants in rev-vdW-DF2, and 0.77 eV above this top, so freeing it takes at least that much more."]}, "run_times": ["a search for a fragment's poses with the learned potential PET-MAD (74 atoms): 215 s on 16 vCPUs (Intel Xeon).", "a search for a step's saddles with the learned potential PET-MAD (75 atoms): 1,305 s on 16 vCPUs (AMD EPYC).", "rev-vdW-DF2 search for a saddle and its ends in our DFT code, with the learned potential PET-MAD choosing the steps (75 atoms): 437 s on 16 vCPUs (AMD EPYC).", "rev-vdW-DF2 relaxation of a slab in our DFT code (72 atoms): 31 s on 16 vCPUs (AMD EPYC).", "rev-vdW-DF2 single point on a slab in our DFT code, with a search for lower electronic states, 3 runs (72 to 75 atoms): 14 to 344 s each on 16 vCPUs (AMD EPYC).", "r²SCAN+rVV10 single point on a slab in our DFT code, with a search for lower electronic states, 2 runs (72 to 75 atoms): 104 to 121 s each on 16 vCPUs (AMD EPYC, Intel Xeon).", "optB88-vdW single point on a slab in our DFT code, with a search for lower electronic states, 2 runs (72 to 75 atoms): 31 to 43 s each on 16 vCPUs (AMD EPYC).", "RPBE single point on a slab in our DFT code, with a search for lower electronic states, 2 runs (72 to 75 atoms): 28 to 40 s each on 16 vCPUs (AMD EPYC, Intel Xeon).", "rev-vdW-DF2 force constants of an adsorbate by finite differences in our DFT code (75 atoms): 261 s on 16 vCPUs (AMD EPYC)."]}